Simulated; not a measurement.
{"formula": "Ba3Pt2Sn3", "space_group": "Cmcm", "property": "optical response and colour of a metal", "method": {"name": "r²SCAN", "program": "dft", "known_error": "In our tests on 21 metals, its reflectance near 633 nm missed the measured one by 4 percentage points in the median, but by 19 to 28 in copper, TiN and AuAl₂, and in an earlier test by 38 in VN."}, "notes": ["The spectrum is that of independent particles, without local fields or spin–orbit coupling. The free electrons' damping isn't calculated, but taken as 0.1 eV. The transitions between bands are smeared by 0.1 eV, and their lifetimes, which would smooth peaks and dips, are left out.", "A reflectance is a flat surface's at normal incidence, and the colour is that of its mirror reflection in daylight. They and ε are means over polarisations. The film is free-standing and has that mean ε, and the sunlight is AM1.5G. The sphere is far smaller than the wavelength, and a value for a range is a mean over photon energy.", "The lowest plasmon is taken as the first energy at which ε₁ rises through zero with an ε₂ under 2, or under 5 if that zero is sharp. The strongest peak of energy loss can lie far higher. Over 8 eV ε₁ often grazes zero, so the plasmon can be many eV wide, and another zero could have counted. Its energy hasn't been tested against measurement."], "values": {"unscreened_plasma_energy_of_free_electrons_eV": 2.77, "least_unscreened_plasma_energy_over_polarisations_eV": 1.73, "polarisation_of_plasmon_and_onset": "along a", "lowest_plasmon_eV": 10.96, "interband_onset_eV": null, "reflectance_percent": {"450 nm": 41, "550 nm": 41, "633 nm": 42, "650 nm": 42}, "permittivity_at_633_nm": {"ε1": 2.2, "ε2": 11}, "interband_ε2": {"0.5 eV": 42, "0.75 eV": 30, "1 eV": 24, "1.25 eV": 14, "1.5 eV": 14, "2 eV": 11, "3 eV": 9.5, "5 eV": 6.7}, "colour_CIELAB": {"L*": 70, "a*": 0, "b*": 0, "C*": 0}, "sunlight_absorbed_by_an_opaque_piece_percent": 51, "daylight_through_a_10_nm_film_percent": 37, "width_of_hyperbolic_range_eV": 0.0, "absorption_of_a_small_sphere_in_water_um2_per_um3": {"400 to 700 nm": 20, "700 to 1350 nm": 8.9}, "mean_interband_ε2_from_800_to_2500_nm": 23}, "structure": {"cell": {"a": 4.702, "b": 12.256, "c": 17.08}, "sites": [["Ba", "4c", 0, 0.1546, 0.25], ["Ba", "8f", 0, 0.4517, 0.1068], ["Pt", "8f", 0, 0.2546, 0.6092], ["Sn", "4c", 0, 0.8545, 0.25], ["Sn", "8f", 0, 0.1763, 0.0406]], "relaxed_in": "r²SCAN", "starting_structure": "a calculated one from the Alexandria database"}, "ground_state": {"method": "r²SCAN", "program": "dft", "energy_above_hull_meV_per_atom": 91, "magnetic_order": "none"}, "notes_on_the_results": {"notes": ["The free electrons' plasma energy is 2.77 eV (3.6 along a, 1.7 along b and 2.7 along c). The plasmon is given for light polarised along a, where the crystal conducts best. That polarisation's ε₁ first rises through zero at 1.44 eV, but with an ε₂ of 15 that is too damped to count as a plasmon. The lowest zero that is sharp, or has little loss, is the plasmon at 10.96 eV.", "For light polarised along a, the ε₂ of the transitions between bands is already over 1 at 0.3 eV, the lowest energy that is looked at, so no onset is given. A clear window, in which it stays under 1 just above the plasmon, is looked for only where the plasmon lies under 5 eV.", "At 633 nm, by axis, ε is −0.38 + 13i along a, 4.8 + 9.7i along b and 2.2 + 12i along c. Depending on the polarisation, it reflects 47% along a, 36% along b and 42% along c, a contrast of 11 points.", "The absorption of a small sphere of it in water has no strong, clear peak between 0.5 and 5 eV, but rises to 72 μm² per μm³ by 5 eV. The sphere's plasmon needs ε₁ near −3.5 and a small ε₂.", "From 2.40 eV to 5.02 eV, ε₁ is negative for one polarisation and positive for another, and that is the widest of several such stretches. But to count as hyperbolic it has to be larger in size than ε₂ in both, and no such range is 0.05 eV wide. Within that stretch it comes nearest at 4.64 eV, where ε is 0.26 + 5.5i along a, 2.7 + 6.9i along b and −2.7 + 6.2i along c."]}, "run_times": {"this_property": ["r²SCAN single point with independent-particle optics (16 atoms, 180 k-points, 292 bands, k·p interpolation between the k-points): 3.5 min on 16 vCPUs (Intel Xeon)."]}}